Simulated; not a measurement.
{"step": "AlH3(N(CH3)3)* → AlH3* + N(CH3)3*", "covered_by": "F*, 21 in the cell, or 15.0 a nm²", "face": "Al₃Ti(110)", "about": "Part of a network of reactions for the thermal atomic layer deposition of Al3Ti on itself. The slab was cut from the crystal at rev-vdW-DF2's lattice (a = 3.833, c = 8.610 Å), and is 8.1 Å thick, with its lowest 57% of atoms held and Al outermost. In rev-vdW-DF2 it had the lowest surface energy of 23 endings of 9 low-index faces that aren't polar, each in its smallest cell, at chemical potentials midway between those of the film's equilibria with its two neighbouring solids. In rev-vdW-DF2's tests of this slab with Cl, CO and an adatom, a finer k-mesh than the energies' moved an energy of adsorption by up to 0.03 eV (1.9%), a wider cell (where the site was the same) by 0.007 eV (0.5%), and more held layers by 0.07 eV (4.5%), where the percentages are of those energies' mean size.", "method": "Plane-wave PAW DFT in our DFT code. rev-vdW-DF2 made the structures and vibrations, from starts that learned potentials proposed, and r²SCAN+rVV10, optB88-vdW and RPBE are single points on those structures. optB88-vdW is close kin to rev-vdW-DF2, so their agreement shows little. RPBE has no dispersion, so it binds large fragments too weakly, to the slab and to each other. A star marks what is adsorbed. Energies are electronic, with no zero-point energy unless they say so. PET-MAD ran with D3 dispersion. The slab is Al66Ti18, with its lowest 48 atoms held, in a cell of 1.40 nm² by 27.5 Å, with a dipole correction. Its k-mesh is 2×2 shifted for structures and 3×3 shifted for energies, which are extrapolated from a Gaussian smearing of 0.2 eV. Each energy had a search for lower electronic states. rev-vdW-DF2's also tested for a magnet, and the other methods have spin only where it found one. In a bond or a structure the slab's atoms are marked (s) and the layer's (l), and z is from the slab's highest atom under the layer alone. Atoms count as bonded within 1.22 times the sum of their covalent radii plus 0.1 Å, and hollows of different stacking aren't told apart. Wavenumbers are with the slab held still, so by the reduced mass the stretch of a bond to one of its atoms is too low, by up to about half where that atom is much the lighter. The layer is held still too, so the stretch of a heavy atom's bond to one of its light atoms can be several times too low. The layer's copies are spectators, and whatever the equation names is added to them. Every structure has that same count, which stay whole on the slab but are arranged anew, and its energy is taken against the layer alone, as its own search arranged it, which needn't be the lowest way. What is added can squeeze the spectators into the rest of a small cell, which can cost more than on a wide face at this coverage. Only a metal atom that is added, bare or in a complex, may bond to spectators, and not if one of its ligands is their like. Any other bond to one counts as another species, and so as another step. Whether such a layer would form, or last at a process's temperature, isn't tested here. Each reactant and product is at its lowest found, in a cell of its own with the whole layer. But AlH3(N(CH3)3)* was sought by landing the free molecule, so a lower form may lie behind a barrier. A path may pass through such a form, and the values still count from the given one.", "the_layer_alone_in_rev-vdW-DF2": {"copies_by_their_bonds": {"F to 2 Al": 16, "F to 1 Al and 1 Ti": 4, "F to 2 Al and 1 Ti": 1}, "it_rebuilds_the_face": "It moves atoms of the slab by up to about 1.3 Å."}, "search": "The learned potential PET-MAD began 18 scans and 40 guesses with the bonds half made, tried tops in 64 further arrangements of the spectators, and refined the lowest. Another search began from a low pose of AlH3(N(CH3)3)* that DFT had relaxed. DFT tried only the lowest few paths, and a lower one may exist. Moves between sites, of the spectators too, are taken to be faster than the step.", "known_errors": ["Against 15 barriers of small molecules on Ru, Rh, Ir and NiAl, derived from measurements (three are those of functionals that match molecular beams, one of them RPBE), the mean absolute error was 0.41 eV (46% of the mean size) in rev-vdW-DF2, 0.50 (55%) in r²SCAN+rVV10, 0.35 (39%) in optB88-vdW and 0.16 (18%) in RPBE. On average rev-vdW-DF2 put the 7 from the gas 0.56 eV (77%) too low, the 5 splittings on the surface 0.29 eV (31%) too low and the 3 recombinations 0.28 eV (22%) too high. In rev-vdW-DF2, 29 differences between them of over 0.2 eV (0.87 on average) were 58% off, and 86% had the right sign. So rev-vdW-DF2 missed our pass mark (0.2 eV and 25%, with differences under 50% off and 85% right in sign). RPBE met it. Trends between faces are barely tested. No measured case had a halogen, a precursor or a large ligand, or was on Mo or a silicide.", "In all 26 whole reactions that were checked against tabulated enthalpies (of metal halides, carbonyls and RuO₄), all four methods put the way from the gaseous precursor to the film too far uphill, by a mean 1.6 to 1.9 eV a molecule (47% to 57% of the mean size). Their spread doesn't show this error, and how it's shared among the steps is unknown.", "That check is of clean faces. Among spectators only two values were checked, water's binding among O on Ru and CO's barrier to burning among O on Rh (with 0.44 of a layer, against the measured 0.5), and the mean absolute error was 0.18 eV (20% of the mean size) in rev-vdW-DF2, 0.33 (37%) in r²SCAN+rVV10, 0.18 (21%) in optB88-vdW and 0.27 (30%) in RPBE. These are too few for a pass.", "A lower arrangement may exist. A fragment that is no step's reactant has seldom had such a start.", "Of 161 random states and tops on covered faces, a search twice as long from another seed found one lower by over 0.1 eV for 29 (18%), by 1.12 eV at most, and only a higher one for 25. It found one for 1 of the 2 that had none.", "In 14 random cases with no spin in the narrower cells, VASP's r²SCAN+rVV10 gave the saddles' heights over their two ends within 0.008 eV of this program's on average (1.0% of their mean size), and 0.04 eV at worst."], "outcome": "The top is a saddle that was converged on DFT's forces, with a negative curvature along its mode. DFT relaxations from its two sides gave the structures before and after it. Those could stop at 0.05 eV/Å, so either may be a shelf and no true minimum.", "top_above_the_reactants_eV": {"covered": {"rev-vdW-DF2": 1.41, "r²SCAN+rVV10": 1.5, "optB88-vdW": 1.39, "RPBE": 1.58, "range": "0.19 eV, 13% of their mean size (0.11 eV without RPBE)"}, "clean": {"rev-vdW-DF2": 0.57, "r²SCAN+rVV10": 0.7, "optB88-vdW": 0.54, "RPBE": 0.46}}, "top_above_the_free_molecule_eV": {"covered": {"rev-vdW-DF2": 0.6, "r²SCAN+rVV10": 0.74, "optB88-vdW": 0.32, "RPBE": 1.37, "range": "1.05 eV, 139% of their mean size (0.42 eV without RPBE)", "signs": "agree"}, "clean": {"rev-vdW-DF2": -0.89, "r²SCAN+rVV10": -0.98, "optB88-vdW": -0.84, "RPBE": -0.17}}, "rise_of_the_top_from_the_clean_face_eV": {"rev-vdW-DF2": 1.48, "r²SCAN+rVV10": 1.71, "optB88-vdW": 1.17, "RPBE": 1.53, "range": "0.54 eV, 37% of their mean size (0.54 eV without RPBE)", "signs": "agree"}, "rates": {"about": "By transition-state theory, at kT/h over the highest in free energy of the top and the two sides, with no tunnelling, diffusion or count of equivalent paths. Where two fragments meet, a constant is per site, and is to be multiplied by both coverages. The adsorbate's atoms vibrate harmonically on a rigid slab, with imaginary modes and those under 50 cm⁻¹ raised to that, which understates the entropy of what is loosely bound. They leave out the layer's own vibrations and the entropy of its arrangements. The products apart have no energy here, so no rise to them is counted.", "°C": [200, 300, 400], "forward": {"rev-vdW-DF2_zero_point_change_to_the_top_eV": -0.03, "rev-vdW-DF2_prefactor_over_the_top_at_300_°C_per_s": "2.6e+12", "log10_rate_constant_per_s": {"rev-vdW-DF2": [-2.3, 0.3, 2.1], "r²SCAN+rVV10": [-3.3, -0.5, 1.4], "optB88-vdW": [-2.1, 0.4, 2.2], "RPBE": [-4.2, -1.2, 0.8], "range": [2.1, 1.6, 1.4], "range_without_RPBE": [1.2, 0.9, 0.8]}}, "from_the_gas": {"about": "Of an ideal gas that is trapped at every collision, and then either leaves or takes this step, on 15 sites a nm². It assumes a free way to where the path begins, which may be a ready hole in the layer, so the real chance may be orders of magnitude lower.", "collisions_per_site_and_s_at_10_Pa": [8600.0, 7800.0, 7200.0], "log10_chance_per_collision_if_the_way_in_is_free": {"rev-vdW-DF2": [-11.7, -10.4, -9.4], "r²SCAN+rVV10": [-13.2, -11.6, -10.4], "optB88-vdW": [-8.8, -8.0, -7.3], "RPBE": [-19.9, -17.1, -15.1], "range": [11.1, 9.1, 7.8], "range_without_RPBE": [4.4, 3.6, 3.1]}}}, "in_rev-vdW-DF2": {"apart": {"AlH3(N(CH3)3)*": "H to 1 Al"}, "along_the_path": {"before": {"eV_against_the_top_on_the_structures_mesh": -1.39, "parting_Al1–N6_Å": 2.0, "bonded": "H to 1 Al"}, "top": {"eV_against_the_top_on_the_structures_mesh": 0.0, "parting_Al1–N6_Å": 2.81, "bonded": "Al to 1 Al; H to 1 Al"}, "after": {"eV_against_the_top_on_the_structures_mesh": -1.58, "parting_Al1–N6_Å": 3.82, "bonded": "N to 1 Al; H to 1 Al; Al to a spectator's F"}}, "at_the_top": {"bonds_to_the_slab_Å": {"Al1–Al(s)": [3.01], "H17–Al(s)": [1.78]}, "own_bonds_Å": {"C2–N6": 1.48, "N6–C7": 1.48, "N6–C11": 1.48, "Al1–H15": 1.57, "Al1–H16": 1.58, "Al1–H17": 1.62}, "bader_charge_e": 0.12, "bader_charges_e": {"Al1": 2.2, "C2": 0.28, "N6": -1.03, "C7": 0.28, "C11": 0.29}, "work_function_eV": {"the_layer_alone": 4.73, "with_it": 3.13}, "wavenumbers_cm-1": "134i 59 60 73 89 119 169 184 190 253 311 329 354 390 410 437 459 566 734 762 806 975 991 1010 1038 1086 1091 1197 1220 1231 1393 1402 1424 1437 1439 1441 1462 1465 1476 1920 1942 1965 2888 2899 2906 2948 3018 3021 3033 3064 3076", "to_the_nearest_spectators_Å": ["H17–F(l) 2.29", "H9–F(l) 2.31", "H17–F(l) 2.41"], "structure_Å": "Al1 0.00 0.00 3.19; C2 0.66 -2.62 4.26; H3 -0.25 -3.03 3.81; H4 0.41 -1.73 4.87; H5 1.08 -3.37 4.96; N6 1.64 -2.28 3.21; C7 2.06 -3.56 2.59; H8 2.48 -4.23 3.37; H9 1.20 -4.06 2.13; H10 2.83 -3.38 1.83; C11 2.84 -1.66 3.82; H12 3.59 -1.46 3.04; H13 2.58 -0.72 4.31; H14 3.29 -2.35 4.56; H15 -1.50 -0.44 3.30; H16 0.86 0.75 4.28; H17 0.70 0.03 1.73; Al(s) 1.01 -1.40 0.72; F(l) 0.30 -0.40 -0.48; F(l) -0.15 -5.19 0.64; F(l) 2.72 -0.91 0.82"}}, "notes": ["AlH3(N(CH3)3)* is bound differently on the clean face (Al to 4 Al and 1 Ti; H to 1 Al (×3)), so the two faces' values are of unlike states.", "The two faces' tops are bound in unlike ways, so their difference includes a change of path."], "doubts": ["Some of these results are doubtful; see the notes after them."], "notes_on_the_results": {"doubts": ["AlH3(N(CH3)3)*, with the layer, moves an atom of the slab by about 1.67 Å, so it doesn't simply lie on the face as that was cut.", "In rev-vdW-DF2 1 of 7 starts of AlH3(N(CH3)3)* didn't stay as they were. The lowest of those became AlH2(N(CH3)3)* + H*, 1.18 eV above the given state, which may be short-lived.", "On PET-MAD 13 of 112 starts of AlH3(N(CH3)3)* broke up, so it may split where it reaches the slab, as most of those starts put it in a ready hole in the layer. Its state is only the lowest that stayed whole.", "The top, with the layer, moves an atom of the slab by about 1.66 Å, so it doesn't simply lie on the face as that was cut.", "The top is taken against the reactant's rearranged layer too."]}, "run_times": ["a search for a fragment's layers with the learned potential PET-MAD (114 atoms): 4,804 s on 16 vCPUs (AMD EPYC).", "anneals by molecular dynamics, and relaxations with a learned potential, and not DFT (105 atoms): 137 s on one shared H100.", "relaxations with a learned potential, and not DFT (105 atoms): 3 s on one shared H100.", "rev-vdW-DF2 relaxation of a slab in our DFT code, 5 runs (105 atoms): 86 to 142 s each on 16 vCPUs (AMD EPYC, Intel Xeon).", "rev-vdW-DF2 single point on a slab in our DFT code, with a search for lower electronic states, 6 runs (105 to 122 atoms): 20 to 812 s each on 16 vCPUs (AMD EPYC, Intel Xeon).", "a search for a fragment's poses with the learned potential PET-MAD (101 atoms): 839 s on 16 vCPUs (AMD EPYC).", "a search for a step's saddles with the learned potential PET-MAD, 3 runs (101 to 122 atoms): 1,855 to 3,640 s each on 16 vCPUs (Intel Xeon).", "a search for a fragment's poses among spectators with the learned potential PET-MAD (122 atoms): 2,592 s on 16 vCPUs (AMD EPYC).", "rev-vdW-DF2 search for a saddle and its ends in our DFT code, with the learned potential PET-MAD choosing the steps, 2 runs (122 atoms): 1,105 to 3,788 s each on 16 vCPUs (Intel Xeon).", "r²SCAN+rVV10 single point on a slab in our DFT code, with a search for lower electronic states, 3 runs (105 to 122 atoms): 124 to 289 s each on 16 vCPUs (AMD EPYC, Intel Xeon).", "optB88-vdW single point on a slab in our DFT code, with a search for lower electronic states, 3 runs (105 to 122 atoms): 43 to 149 s each on 16 vCPUs (AMD EPYC, Intel Xeon).", "RPBE single point on a slab in our DFT code, with a search for lower electronic states, 3 runs (105 to 122 atoms): 46 to 128 s each on 16 vCPUs (AMD EPYC, Intel Xeon).", "rev-vdW-DF2 force constants of an adsorbate by finite differences in our DFT code, 3 runs (122 atoms): 908 to 1,819 s each on 16 vCPUs (Intel Xeon)."]}